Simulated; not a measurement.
{"formula": "MgHF3", "space_group": "P2_1/m", "property": "one free layer's structure and bands, and the energy to peel it off the crystal", "method": {"name": "r²SCAN+rVV10, with HSE06 for the gap that is marked so", "program": "dft", "known_error": "In our tests its exfoliation energies lay within the wide scatter of measurements for three crystals and 35% under the one measurement for a fourth, the gaps of 11 monolayers were on average a fifth narrower than tunnelling spectra give on a substrate (which itself narrows them), and the ionisation energies of three dichalcogenides were within 0.15 eV of the usual values on a substrate, so that with the narrow gaps their affinities came out 0.4 to 0.6 eV too large, while wide-gap BN's ionisation energy was 1.5 eV too small. Those tests were all without HSE06."}, "notes": ["The layers touch through hydrogen atoms and may be held by hydrogen bonds, which hold none of the crystals in our tests.", "Here k is in the reciprocal vectors of the layer's cell.", "The layer's values leave out spin–orbit coupling.", "The shortest contact between the crystal's layers is H–F.", "The layer was relaxed with about 14 Å of vacuum between its images, keeping its symmetry, and wasn't tested for distortions or unstable vibrations. Its cell is converged to about 0.3% by its stress, with any steps made between relaxations in fixed cells.", "The space group and the ground state are the bulk crystal's, as are the sizes of the errors in the later notes, though their warnings about the method hold for the layer too.", "The remaining notes are on the crystal's structure and ground state.", "The gap of a halide in r²SCAN+rVV10 is typically 25 to 35% too narrow, by our tests."], "caution": "Some of these results are doubtful; see the notes after them.", "values": {"exfoliation_energy_meV_per_Å2": 14.5, "exfoliation_energy_meV_per_atom": 31, "layer_band_gap_eV": 8.59, "layer_gap_is_direct": false, "layer_least_direct_gap_eV": 8.76, "layer_valence_top_at": "a point near k = (0.2, 0.5)", "layer_conduction_bottom_at": "Γ", "layer_band_gap_hse06_eV": 9.84, "layer_ionisation_energy_eV": 10.24, "layer_electron_affinity_eV": 1.65, "layer_magnetic_order": "none", "layer_thickness_between_outermost_nuclei_Å": 3.09, "layer_strain_when_freed_percent": {"least": -0.7, "greatest": 2.5}, "layer_spacing_in_the_crystal_Å": 4.69, "shortest_contact_between_layers_Å": 2.61}, "structure": {"free_layer": {"layer_group_in_its_standard_setting": "p2_1/m11", "cell": {"a": 3.04, "b": 7.177, "gamma": 90.0}, "columns": ["element", "x", "y", "height_Å"], "atoms": [["Mg", 0.75, 0.1836, -0.184], ["Mg", 0.25, 0.8164, 0.184], ["H", 0.75, 0.5175, -1.263], ["H", 0.25, 0.4825, 1.263], ["F", 0.75, 0.3837, -1.546], ["F", 0.25, 0.0447, -0.979], ["F", 0.75, 0.6912, -0.749], ["F", 0.25, 0.3088, 0.749], ["F", 0.75, 0.9554, 0.979], ["F", 0.25, 0.6163, 1.546]], "relaxed_in": "r²SCAN+rVV10"}, "bulk_crystal": {"cell": {"a": 4.725, "b": 3.061, "c": 7.002, "beta": 83.26}, "sites": [["Mg", "2e", 0.0638, 0.25, 0.1793], ["H", "2e", 0.2699, 0.25, 0.4993], ["F", "2e", 0.1195, 0.25, 0.6712], ["F", "2e", 0.3583, 0.25, 0.3603], ["F", "2e", 0.785, 0.25, 0.9827]], "relaxed_in": "r²SCAN+rVV10", "starting_structure": "a calculated one from the Alexandria database"}}, "ground_state": {"method": "r²SCAN+rVV10", "program": "dft", "energy_above_hull_meV_per_atom": 54, "magnetic_order": "none"}, "notes_on_the_results": {"notes": ["Where the edges lie is less sure than the gap, since other valleys may come close.", "In HSE06, by the DFT code, at the same positions and without spin–orbit coupling, the layer's gap is 9.84 eV, indirect by 0.17 eV. The crystal's gap in HSE06 is 9.57 eV."]}, "run_times": {"this_property": ["r²SCAN+rVV10 single point, 10 runs (10 atoms): from 9 s to 15 s (both of those: 192 k-points) on 4 vCPUs (Intel Xeon), summing to 1.8 min.", "r²SCAN+rVV10 relaxation in a fixed cell, 7 runs (10 atoms): from 7 s to 12 s (both of those: 32 k-points, cell with vacuum, 6 steps) on 16 vCPUs (Intel Xeon), summing to 64 s.", "r²SCAN+rVV10 single point with band energies (10 atoms, 32 k-points, bands at 63 k-points, cell with vacuum): 8 s on 16 vCPUs (Intel Xeon).", "r²SCAN+rVV10 single point with band energies (10 atoms, 32 k-points, bands at 24 k-points, cell with vacuum): 15 s on 4 vCPUs (Intel Xeon).", "HSE06 single point with band energies, 2 runs (10 atoms): 12 s (72 k-points, bands at 2 k-points) and 23 s (18 k-points, bands at 1 k-point, cell with vacuum) on 16 vCPUs (Intel Xeon).", "Together these used 37 vCPU-minutes."]}}